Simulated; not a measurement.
{"formula": "W5B21", "space_group": "P6_3/m", "property": "the elastic constants, and the bulk, shear and Young's moduli, in HSE06", "method": {"name": "small strains in HSE06, starting from the crystal as relaxed in HSE06", "program": "dft", "run_in": "HSE06", "as_run": ["The DFT code strained the relaxed crystal in HSE06. Its stresses are corrected for a coarse k-mesh by runs of r²SCAN. r²SCAN has next to no gap there, so that correction is rough. In our tests on six metals, a third fewer k-points along each axis of the coarse mesh moved the bulk modulus by up to 1% and the shear modulus by up to 17%."], "by_quantity": ["elastic constant C₁₁, elastic constant C₁₂, elastic constant C₁₃, elastic constant C₃₃, elastic constant C₄₄, elastic constant C₆₆: HSE06; perhaps far from converged in the k-mesh; in the model cell's axes, which needn't be the real crystal's", "isotropic Poisson's ratio, isotropic shear modulus, isotropic Young's modulus: HSE06; perhaps far from converged in the k-mesh"], "in_general": "The crystal is relaxed in HSE06, with D3 dispersion if its ground state is in HSE06+D3 or has layers, chains or molecules, and strained slightly along each independent direction, in its magnetic order. Each cell's atoms are relaxed on a coarse k-mesh, and r²SCAN's change of stress on a fine one corrects for that, except in magnetic, correlated or nearly gapless insulators. The moduli are Hill's means at 0 K. The DFT code relaxes the crystal and each strained cell's atoms, and gives the stresses. Our own scripts combine them and fit the constants.", "caveats": ["A hybrid's shear constants of a metal may be far from converged on this k-mesh, and any instability may be the mesh's. In one test in PBE0, C₁₁ − C₁₂ ran from −29 to +86 GPa over five meshes.", "Those differ slightly, which adds to the error of any difference between the runs, and can by itself fail a check.", "The compound usually called WB₄ is really about WB₄.₂, with triangles of B in place of a third of the W on one site, at random. This is an ordered model of it. Stoichiometric WB₄, made under high pressure, is calculated apart."]}, "structure": {"cell": {"a": 8.947, "c": 6.323}, "sites": [["W", "2a", 0, 0, 0.25], ["W", "2c", "1/3", "2/3", 0.25], ["W", "6h", -0.0017, 0.335, 0.25], ["B", "6h", 0.5477, 0.3363, 0.25], ["B", "12i", 0.1105, 0.2224, 0.0018], ["B", "12i", 0.1109, 0.554, -0.0048], ["B", "12i", 0.2197, 0.4439, -0.0037]], "relaxed_in": "HSE06", "starting_structure": "a guess, made by ordering the partly filled sites of the structure that Lech et al. measured in 2015"}, "values": {"bulk_modulus_in_HSE06_in_GPa": 303, "shear_modulus_in_HSE06_in_GPa": 266, "Young's_modulus_in_HSE06_in_GPa": 618}, "notes_on_the_results": {"notes": ["The DFT code strained the relaxed crystal in HSE06. Its stresses are corrected for a coarse k-mesh by runs of r²SCAN. r²SCAN has next to no gap there, so that correction is rough. In our tests on six metals, a third fewer k-points along each axis of the coarse mesh moved the bulk modulus by up to 1% and the shear modulus by up to 17%.", "Elastic constants in GPa (atoms relaxed under strains of about 2%, x along a and y in the plane of a and b): C₁₁ = 662, C₁₂ = 111, C₁₃ = 151, C₃₃ = 581, C₄₄ = 282.", "A polycrystal, by Hill's mean: bulk modulus 303 GPa, shear modulus 266 GPa, Young's modulus 618 GPa, Poisson's ratio 0.16.", "Held at HSE06's lattice and not its own, and with its atoms relaxed, r²SCAN gives a bulk modulus of 303 GPa and a shear modulus of 261 GPa."]}, "run_times": {"this_calculation": ["r²SCAN relaxation in a fixed cell for the elastic constants, 5 runs (52 atoms, 324 k-points): from 64 s (5 steps) to 5.8 min (7 steps) on 16 vCPUs (AMD EPYC), summing to 15 min.", "HSE06 relaxation in a fixed cell for the elastic constants, 4 runs (52 atoms, 12 k-points): from 3.1 min to 12 min (both of those: 6 steps) on 16 vCPUs, summing to 28 min.", "r²SCAN single point for the elastic constants, 4 runs (52 atoms, 12 k-points): 15 to 23 s each on 4 vCPUs (Intel Xeon), summing to 74 s.", "r²SCAN single point for the elastic constants, 4 runs (52 atoms, 324 k-points): 15 to 92 s each on 16 vCPUs, summing to 3.2 min.", "Together these used 13 vCPU-hours."]}}